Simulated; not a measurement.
{"formula": "CsGa2H3P2O10", "space_group": "P2_1/c", "property": "refractive index and optical absorption", "method": {"name": "r²SCAN by independent particles, moved to HSE06's gap, without excitons, local fields, phonons or spin–orbit coupling", "program": "dft", "known_error": "In our tests on 54 crystals with direct gaps over 1.2 eV, it missed the refractive index measured below the gap by 3% on average, while Abbe numbers were about a quarter too high, and absorption near the edge was often only half the measured."}, "notes": ["The onsets share the error of HSE06's gap. In our tests on 19 crystals other than halides to which it gave over 6 eV, HSE06 missed the measured gap, mostly an edge of absorption, by 0.65 eV on average, and was usually too narrow.", "The remaining notes are on the crystal's structure and ground state.", "The gap in r²SCAN is typically 20 to 30% too narrow, by our tests."], "values": {"refractive_index_at_long_wavelengths": 1.61, "electronic_permittivity": 2.59, "refractive_index_at_589_nm": 1.62, "refractive_index_at_589_nm_by_polarisation": {"at 29° from a": 1.61, "at 25° from c": 1.62, "along b": 1.63}, "birefringence_at_long_wavelengths": 0.026, "birefringence_at_589_nm": 0.027, "abbe_number": 77, "onset_of_direct_absorption_at_1_per_μm_eV": 7.43, "onset_above_band_gap_eV": 0.89, "onset_of_direct_absorption_at_10_per_μm_eV": 8.3, "direct_absorption_at_589_nm_per_μm": 0, "efficiency_of_an_ideal_solar_cell_0.5_μm_thick_by_direct_absorption_percent": 0.0}, "structure": {"cell": {"a": 4.519, "b": 5.994, "c": 16.068, "beta": 93.23}, "sites": [["Cs", "2a", 0, 0, 0], ["Ga", "4e", 0.0025, 0.1382, 0.747], ["H", "2d", 0.5, 0, 0.5], ["H", "4e", 0.3857, 0.6116, 0.3184], ["P", "4e", 0.4558, 0.6173, 0.1437], ["O", "4e", 0.1709, 0.6086, 0.3139], ["O", "4e", 0.246, 0.1135, 0.3009], ["O", "4e", 0.2877, 0.6726, 0.6675], ["O", "4e", 0.288, 0.0991, 0.66], ["O", "4e", 0.4698, 0.1403, 0.4477]], "relaxed_in": "r²SCAN", "starting_structure": "a calculated one from the Open Quantum Materials Database"}, "ground_state": {"method": "r²SCAN", "program": "dft", "energy_above_hull_meV_per_atom": 0, "magnetic_order": "none"}, "notes_on_the_results": {"notes": ["Every transition is moved up by 1.21 eV, which makes the least direct gap 6.55 eV, as in HSE06. That is also its band gap, to within 0.02 eV.", "The transition across r²SCAN's least direct gap, at Γ, is forbidden or nearly so: its Kane energy 2|p|²/m is under 0.01 eV. The first transition at that point whose mean Kane energy is 1 eV or more lies 1.00 eV higher.", "Direct absorption that is under 1 per μm, but can still matter in a thick piece, begins at the least direct gap of 6.55 eV.", "Some polarisation reaches 1 per μm at 7.15 eV, and at 7.52 eV all of them do, a spread of 0.37 eV. The first polarisation lies at 30° from a and the last at 26° from c, 90° apart."]}, "run_times": {"this_property": ["HSE06 single point with band energies (36 atoms, 18 k-points, bands at 7 k-points): 39 s on 16 vCPUs (Intel Xeon).", "r²SCAN single point with independent-particle optics (36 atoms, 36 k-points, 206 bands, k·p interpolation between the k-points): 47 s on 16 vCPUs (Intel Xeon).", "r²SCAN single point with independent-particle optics (36 atoms, 36 k-points, 1 k-point for the optics, 64 empty bands): 29 s on 16 vCPUs (Intel Xeon).", "Together these used 31 vCPU-minutes."]}}